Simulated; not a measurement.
{"formula": "ZnAlSbTe", "space_group": "R3m", "property": "quasiparticle band gap", "method": {"name": "G₀W₀ from r²SCAN, without phonons or spin–orbit coupling, but for the values that name the coupling", "program": "dft", "known_error": "In our tests on 16 semiconductors with heavy atoms, none an oxide, G₀W₀ from r²SCAN missed the measured band gap by 0.2 eV on average without spin–orbit coupling, and by 0.13 with it."}, "notes": ["For the gap with spin–orbit coupling, each band edge is moved as the coupling moves it in r²SCAN.", "The DFT code gives the quasiparticle levels, and our own scripts extrapolate them in plane waves and k-points and interpolate them onto a denser mesh of k-points."], "structure": {"cell": {"a": 4.33, "c": 21.197}, "sites": [["Zn", "3a", 0, 0, 0], ["Al", "3a", 0, 0, 0.4969], ["Sb", "3a", 0, 0, 0.1229], ["Te", "3a", 0, 0, 0.6225]], "relaxed_in": "r²SCAN+rVV10", "starting_structure": "a calculated one from the Alexandria database"}, "values": {"band_gap_eV": 2.28, "gap_type": "direct", "valence_top_at": "Γ", "conduction_bottom_at": "Γ", "least_direct_gap_eV": 2.28, "numerical_error_eV": 0.06, "quasiparticle_weight_at_valence_top": 0.78, "quasiparticle_weight_at_conduction_bottom": 0.8, "gap_between_the_same_states_in_r²SCAN_eV": 1.66, "gap_between_the_same_states_with_bare_exchange_eV": 7.0, "band_gap_with_spin_orbit_eV": 2.06, "least_direct_gap_with_spin_orbit_eV": 2.06}, "ground_state": {"method": "r²SCAN+rVV10", "program": "dft", "energy_above_hull_meV_per_atom": 9, "band_gap_eV": 1.63, "band_gap_with_spin_orbit_eV": 1.41, "magnetic_order": "none"}, "notes_on_the_results": {"notes": ["G₀W₀ starts from r²SCAN without rVV10, whose gap on this structure is 1.66 eV.", "On 128 k-points, with the screening and the empty bands cut off at 100 eV, G₀W₀'s gap is an unconverged 2.27 eV. Extrapolating the mesh, from 49 and 128 points, changes that by +0.01 eV. Extrapolating the basis, by runs with harder PAW files and cutoffs of up to 400 eV on a coarser mesh, and by a remainder that is fitted to higher cutoffs in small cells, changes it by +0.01 eV. The numerical error is about ±0.06 eV, mostly from the basis."]}, "run_times": {"this_property": ["G₀W₀@r²SCAN quasiparticle energies with their ground state, 6 runs (4 atoms): from 7 s (4 k-points, 284 bands, 100 eV screening cutoff) to 47 s (128 k-points, 284 bands, 100 eV screening cutoff) on 4 vCPUs (Intel Xeon), summing to 2.1 min.", "G₀W₀@r²SCAN quasiparticle energies with their ground state (4 atoms, 4 k-points, 2,118 bands, 400 eV screening cutoff): 23 s on 16 vCPUs (Intel Xeon).", "r²SCAN+rVV10 single point with band energies, 2 runs (4 atoms, 108 k-points): 4 s (bands at 11 k-points) and 5 s (bands at 12 k-points) on 4 vCPUs.", "r²SCAN single point, 2 runs (4 atoms): 4 s (108 k-points) and 7 s (392 k-points) on 4 vCPUs (Intel Xeon 6975P-C).", "r²SCAN single point with band energies, 2 runs (4 atoms, 108 k-points): 7 s (bands at 68 k-points) and 7 s (bands at 9 k-points) on 4 vCPUs.", "r²SCAN+SOC single point with band energies (4 atoms, 108 k-points, with a search for the band edges over many further k-points): 9 s on 4 vCPUs (Intel Xeon 6975P-C).", "Together these used 18 vCPU-minutes."]}}